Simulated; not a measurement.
{"formula": "Ta3CrGa2C2", "space_group": "P3m1", "property": "altermagnetism and spin splitting", "method": {"name": "r²SCAN", "program": "dft", "known_error": "Its classing of a given order agreed with a second analysis for all 137 antiferromagnets in our tests, so it is as sure as the calculated order and structure."}, "notes": ["The values leave out spin–orbit coupling.", "The remaining notes are on the crystal's structure and ground state.", "r²SCAN puts the magnetic metals Cr, Fe and Co too low in energy beside many of their compounds, so one that has been made can seem unstable, most of all where that element is among its competing phases.", "r²SCAN can give a metal moments that are too large, or that the real one lacks, and can choose the wrong order."], "caution": "The crystal's structure or ground state is in some doubt; see the notes after the results.", "values": {"is_altermagnet": false, "largest_spin_moment_within_a_sphere_μB": 2.06}, "structure": {"cell": {"a": 3.077, "c": 13.363}, "sites": [["Ta", "1a", 0, 0, 0], ["Ta", "1a", 0, 0, 0.3252], ["Ta", "1b", "1/3", "2/3", 0.5112], ["Cr", "1b", "1/3", "2/3", 0.8312], ["Ga", "1a", 0, 0, 0.6758], ["Ga", "1b", "1/3", "2/3", 0.1622], ["C", "1c", "2/3", "1/3", 0.4188], ["C", "1c", "2/3", "1/3", 0.9026]], "relaxed_in": "r²SCAN", "starting_structure": "a calculated one from the Open Quantum Materials Database"}, "ground_state": {"method": "r²SCAN", "program": "dft", "energy_above_hull_meV_per_atom": 65, "magnetic_order": "antiferromagnetic", "kind_of_order_is_decided_in_this_method": false}, "notes_on_the_results": {"notes": ["In the calculated order, spins are parallel out to 12.31 Å, and opposed in all of the Cr–Cr pairs at 13.36 Å and in none at 13.41 Å. The real crystal's pattern can be another.", "It isn't an altermagnet, since a translation takes one spin's atoms to the other's, which makes the two spins' bands the same at every k-point. None of the orders that were searched is one.", "The remaining notes are on the crystal's structure and ground state.", "The magnetic order is undecided, since the lowest states are too close to rank with confidence."]}}